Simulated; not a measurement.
{"formula": "BaSn(OH)6", "space_group": "P2_1/c", "property": "lattice thermal conductivity", "of": {"temperature_K": 600}, "method": {"name": "the phonons' Boltzmann equation with three-phonon, four-phonon and isotope scattering, and wave-like tunnelling between branches, on forces from r²SCAN", "program": "The DFT code, phono3py 4.13 and FourPhonon 1.3, with our own scripts for the force constants", "known_error": "In our tests near 300 K, some in PBEsol, crystals that were too anharmonic for this method or had imaginary modes came out at 0.3 to 4 times the measured value."}, "notes": ["An element's sites are numbered in the order in which the structure lists them.", "Wavevectors q are in the reciprocal axes of the conventional cell.", "The values leave out spin–orbit coupling.", "The remaining notes are on the crystal's structure and ground state.", "The gap in r²SCAN is typically 20 to 30% too narrow, by our tests."], "caution": "Some of these results are doubtful; see the notes after them.", "structure": {"cell": {"a": 9.361, "b": 6.38, "c": 11.023, "beta": 118.27}, "sites": [["Ba", "4e", 0.1792, 0.0036, 0.7174], ["Sn", "2a", 0, 0, 0], ["Sn", "2d", 0.5, 0, 0.5], ["O", "4e", 0.0432, 0.5965, 0.693], ["O", "4e", 0.0901, 0.7123, 0.9807], ["O", "4e", 0.2213, 0.1486, 0.0818], ["O", "4e", 0.2873, 0.1585, 0.3944], ["O", "4e", 0.3726, 0.717, 0.455], ["O", "4e", 0.4946, 0.0214, 0.6886], ["H", "4e", 0.1309, 0.512, 0.7635], ["H", "4e", 0.1848, 0.7289, 0.9663], ["H", "4e", 0.261, 0.2211, 0.4632], ["H", "4e", 0.3088, 0.0713, 0.1569], ["H", "4e", 0.4241, 0.6223, 0.5319], ["H", "4e", 0.4904, 0.1696, 0.7051]], "relaxed_in": "r²SCAN", "starting_structure": "a measured one from the Crystallography Open Database"}, "values": {"conductivity_W_per_m_K": null}, "ground_state": {"method": "r²SCAN", "program": "dft", "energy_above_hull_meV_per_atom": 0, "magnetic_order": "none"}, "notes_on_the_results": {"notes": ["The conductivity isn't settled, since at 600 K the calculated widths of its phonons are on average 95.4% of their frequencies, counting none as over 100%, and we trust this perturbation theory only up to 8%. Without four-phonon scattering, whose calculated rates are unsure once they are so high, the mean width would be 12.4%. The fitted force constants give no imaginary phonon.", "The solution itself came to 1.12 W/(m K), as a mean over directions. That and the figures below may be far off, and count as no values. In our tests, crystals that were too anharmonic mostly came out at 0.4 to 0.9 times their measured conductivities, but CuI at 4 times. The force constants were fitted to the forces in 70 randomly displaced supercells, with Born charges found by perturbation theory with r²SCAN.", "By direction, the solution came to 0.86 W/(m K) along a, 1.48 along b and 0.93 along c, and its principal values are 0.84, 1.05 and 1.48. The lowest lies 19° from a.", "The heat capacity is 3.01 MJ/(m³ K). In displacements as large as classical thermal motion's, the cubic forces are 28% of the harmonic ones. The strongest bonds set that figure, which says little of a loosely held atom. Over all the modes, most of which carry little heat, the phonons' widths are on average 95.4% of their frequencies, and would be 12.4% without four-phonon scattering. Four-phonon collisions make 93% of the scattering of those that carry the heat.", "Half of the heat is carried by phonons below 68 cm⁻¹, and nine tenths below 1073, in a spectrum that reaches 3783 and whose widest gap runs from 1169 to 3291. Half is carried by free paths of over 0.02 nm, in modes that hold 1.1% of the heat capacity. Half is carried by phonons that are faster than 1.3 km/s, and half by those that live longer than 0.02 ps. These medians follow whichever modes still carry the heat, so more scattering can raise them.", "By frequency, in steps of 200 cm⁻¹ from zero, the shares of the heat are 65, 5, 5, 2, 5 and 18%, with 1% above 1200. By branch, counted from the lowest at each wavevector, the first 6 carry 10, 33, 1, 1, 2 and 1%, and the other 162 together 53%.", "These are the 8 modes with the largest shares of the heat on this mesh of 75 wavevectors, each with its number of equivalent wavevectors, its frequency, speed and lifetime, and their joint share: branch 2 at q = (0, 1/5, 0), ×2, 29 cm⁻¹, 2.7 km/s, 0.10 ps, 19.9%; branch 2 at q = (0, 1/5, 1/3), ×4, 35 cm⁻¹, 1.9 km/s, 0.05 ps, 7.8%; branch 2 at q = (1/5, 1/5, 0), ×4, 31 cm⁻¹, 2.2 km/s, 0.01 ps, 2.6%; branch 1 at q = (0, 1/5, 0), ×2, 23 cm⁻¹, 2.0 km/s, 0.02 ps, 2.5%; branch 1 at q = (0, 1/5, 1/3), ×4, 32 cm⁻¹, 1.7 km/s, 0.02 ps, 2.3%; branch 1 at q = (1/5, 0, −1/3), ×2, 21 cm⁻¹, 2.3 km/s, 0.01 ps, 1.6%; branch 2 at q = (1/5, 0, −1/3), ×2, 22 cm⁻¹, 1.9 km/s, 0.01 ps, 1.3%; branch 14 at q = (0, 0, 1/3), ×2, 89 cm⁻¹, 1.6 km/s, 0.03 ps, 1.2%. The modes nearest Γ also stand for the longer waves that the mesh misses, so their shares, and those of the lowest frequencies, depend on the mesh. The four-phonon rates are sampled at random, so the lifetime and share of a mode that is scattered mostly that way can be far off.", "It would be 28% higher without four-phonon scattering, the same with one isotope of each element, and the same by relaxation times. Tunnelling between modes gives 100% of it, or 1.1 W/(m K), which is left out of the shares of the heat above. In grains of 100 nm, whose walls scatter every phonon, it is 1.12 W/(m K), or 100% as much. That includes 1.1 W/(m K) of tunnelling, which was calculated again with the walls' scattering added to the modes' widths. Of the heat in those grains, tunnelling aside, half is carried below 69 cm⁻¹ and nine tenths below 1073, and the lowest three branches carry 43%. With tunnelling, the conductivity within such a grain is 0.86 W/(m K) along a, 1.48 along b and 0.93 along c. Tunnelling isn't calculated again for the mean values without four-phonon scattering and with one isotope of each element, but is held at 1.1 W/(m K).", "By the fitted force constants, the lowest optical mode at Γ is 28 cm⁻¹, with 46% of its kinetic energy on O (28% on O6 and 13% on O5), 37% on Sn (35% on Sn2) and 13% on H (11% on H5); and the lowest mode of the waves that double the cell, at q = (1/2, 0, 0), is 27 cm⁻¹, with 45% of its kinetic energy on O (26% on O6 and 12% on O5), 29% on Sn (29% on Sn2), 15% on H (13% on H5) and 11% on Ba. Under 40 cm⁻¹ the fit can be off by tens of cm⁻¹, and can hide a weak instability. A mode can be low because its atoms are heavy, so these shares needn't show which atom is held most loosely.", "At 600 K its phonons are strongly damped. Heat then also shifts their frequencies, which is left out, and can change the value by a third or more. The widths and the four-phonon share may be too high, and the conductivity too low, since the crystal has stiff bonds, with phonons up to 3783 cm⁻¹, and where such bonds swing, as in a molecular ion, this method can overstate four-phonon scattering. Hydrogen's zero-point motion is large, and its effect on the force constants is left out. In our test, r²SCAN gave LiH 1.5 times its measured conductivity, and NaH 3 times a pressed pellet's.", "In its harmonic spectrum, by frozen waves, a mode at Γ or on the zone's boundary is too soft, beside the calculation's noise, to be sure of its frequency or that it's real."]}, "run_times": {"this_property": ["Drawing of randomly displaced supercells: 11 s on 4 vCPUs (Intel Xeon).", "r²SCAN single point, 74 runs: from 9 s (224 atoms, 2 k-points) to 74 s (280 atoms, 4 k-points) on 16 vCPUs, summing to 40 min.", "r²SCAN DFPT permittivity and Born charges with their ground state (56 atoms, 18 k-points, further k-points of its own for the field's response): 97 s on 16 vCPUs (Intel Xeon).", "phono3py and FourPhonon, phonon Boltzmann transport with three-phonon scattering and randomly sampled four-phonon processes, after a fit of force constants to given forces (56 atoms, 75 three-phonon q-points): 26 min on 32 vCPUs (AMD EPYC).", "Together these used 25 vCPU-hours."]}}